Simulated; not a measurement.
{"formula": "Y4SnTe3", "space_group": "I4/mmm", "property": "relaxed structure and formation energy", "method": {"name": "r²SCAN+rVV10", "program": "dft", "known_error": "On compounds with a large volume per atom in our tests, it missed measured formation enthalpies by 0.06 eV per atom and volumes by 1.7% on average. Its competing phases and elements may have used any of our builds. Put on one zero, their energies agreed within 0.13 meV per atom in nine of ten, but about one magnetic run in fifty ended in another state."}, "notes": ["A learned potential took the relaxation's first steps, and DFT finished it. No distortion of lower symmetry was looked for, except any that an order of spins or orbitals brings, so the crystal may be unstable against one.", "The values with spin–orbit coupling rest on a further run, with no atom moved. All the others leave it out.", "The hull is built from a list of measured and predicted phases of these elements, in the same method. Most of those were relaxed by a learned potential and then loosely by DFT, which in a few left the potential's cell as it was.", "In our tests the cohesive energies of 22 transition metals missed by 0.4 eV per atom on average, and a compound carries its elements' errors in proportion.", "The states at the Fermi level are averaged over about 0.1 eV.", "A label such as Y1 counts that element's sites, in the structure's order.", "The formation energy is relative to hcp Y (ferromagnetic in r²SCAN+rVV10, unlike the real metal; the moments lower that metal by about 40 meV per Y atom), grey Sn and trigonal Te.", "Our list of phases has no other structure of this formula, so none was compared."], "values": {"formation_energy_eV_per_atom": -1.465, "energy_above_hull_meV_per_atom": 0, "cohesive_energy_eV_per_atom": 5.01, "band_gap_eV": 0.0, "states_at_fermi_level_per_eV_per_atom": 0.39, "unenhanced_sommerfeld_coefficient_mJ_per_K2_per_mol_of_atoms": 0.91, "density_g_per_cm3": 6.08, "volume_Å3_per_atom": 29.26, "magnetic_order": "none", "formation_energy_with_spin_orbit_eV_per_atom": -1.459, "band_gap_with_spin_orbit_eV": 0.0, "states_at_fermi_level_with_spin_orbit_per_eV_per_atom": 0.39, "dimensions_of_bonding": 3, "is_polar": false, "nearest_neighbours_Å": {"Y–Sn": 3.0, "Y–Te": 3.08}, "neighbours": {"Y1": "2 Sn at 3.08 Å and 4 Te (2 at 3.08 and 2 at 3.09 Å)", "Y2": "1 Sn at 3.00 Å and 5 Te (4 at 3.08 and 1 at 3.19 Å)", "Sn": "6 Y (2 at 3.00 and 4 at 3.08 Å) [octahedron]", "Te1": "6 Y (4 at 3.08 and 2 at 3.19 Å)", "Te2": "6 Y (4 at 3.08 and 2 at 3.09 Å)"}, "lowest_mixture_of_other_formulas": [{"formula": "Y3SnTe2", "space_group": "C2/c", "share_of_atoms": 0.75, "formation_energy_eV_per_atom": -1.426, "structure_is_from": "Alexandria"}, {"formula": "YTe", "space_group": "P6_3/mmc", "share_of_atoms": 0.25, "formation_energy_eV_per_atom": -1.578, "structure_is_by_analogy": true}], "energy_above_that_mixture_meV_per_atom": 0}, "structure": {"cell": {"a": 6.15, "c": 12.377}, "sites": [["Y", "4c", 0, 0.5, 0], ["Y", "4e", 0, 0, 0.2422], ["Sn", "2a", 0, 0, 0], ["Te", "2b", 0, 0, 0.5], ["Te", "4d", 0, 0.5, 0.25]], "relaxed_in": "r²SCAN+rVV10", "before_relaxation": {"source": "a calculated one from the Alexandria database", "space_group": "I4/mmm", "cell": {"a": 6.188, "c": 12.421}, "sites": [["Y", "4c", 0, 0.5, 0], ["Y", "4e", 0, 0, 0.2431], ["Sn", "2a", 0, 0, 0], ["Te", "2b", 0, 0, 0.5], ["Te", "4d", 0, 0.5, 0.25]]}}, "notes_on_the_results": {"notes": ["Through its 4 Te, Y1 shares edges with 4 Y, and corners with 12 Y (Y–Te–Y 88 to 180°). Through its 5 Te, Y2 shares edges with 8 Y, and corners with 9 Y (Y–Te–Y 88 to 180°). That count leaves out Sn.", "The YTe in the mixture lies 35 meV per atom below a measured form, which is in space group Fm-3m (COD 9008769).", "The relaxed crystal is itself among the listed phases, one from Alexandria.", "No lower state came from starting with parallel spins."]}, "run_times": {"relaxation_and_ground_state": ["The learned potential PET-MAD, first guess at the structure, which DFT may not use (8 atoms): 32 s on 4 vCPUs (Intel Xeon).", "r²SCAN+rVV10 single point, 5 runs (8 atoms): from 10 s (147 k-points, light settings) to 17 s (392 k-points) on 4 vCPUs (AMD EPYC), summing to 64 s.", "r²SCAN+rVV10 relaxation (8 atoms, 144 k-points, 5 steps): 9 s on 16 vCPUs (AMD EPYC).", "r²SCAN+rVV10 single point with band energies (8 atoms, 200 k-points, bands at 99 k-points): 9 s on 16 vCPUs (AMD EPYC).", "r²SCAN+rVV10 single point with density of states (8 atoms, 75 k-points, 600-point k-mesh for the density of states): 19 s on 4 vCPUs (AMD EPYC).", "r²SCAN+rVV10+SOC single point with density of states (8 atoms, 75 k-points, 600-point k-mesh for the density of states): 17 s on 16 vCPUs (AMD EPYC).", "Together these used 17 vCPU-minutes."]}}